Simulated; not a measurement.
{"formula": "Ti2Rh", "space_group": "Cmcm", "property": "orbital make-up of the electronic states", "method": {"name": "r²SCAN, with Löwdin's projections of the states", "program": "our DFT code", "known_error": "In our tests on 61 crystals, our DFT code and VASP agreed within 0.05 eV on a centre and 1 point on a share nine times in ten, but another choice of orbitals often changes a share by 10 to 60% of itself, and typically moves a centre by 0.1 eV, or by 0.3 for an early metal's d and 0.7 for a metal's p."}, "notes": ["Our DFT code projects the states on free atoms' orbitals, made orthogonal by Löwdin's method, and our own script averages over energy, so counts and shares are approximate.", "A shell's centre is the mean energy of the middle 80% of its filled states, over all its element's atoms, and its marks are the means around their 10% and 90% points. Its count includes its share of the bonds, so a formally empty shell has one too.", "Energies are from the Fermi level, and states are counted down to −12 eV, or −17 for Ti 3d. A shell may have gaps between its marks, so its centre is a mean and needn't be a level. Weight in a distant band can pull a mark far out, and the centre too.", "Densities of states are of both spins, and are converged to about 5%, except beside narrow peaks and in dips. Those at the Fermi level are averaged over about 0.1 eV, so beside a steep edge they take in its tail.", "The rest of the states lies in shells that aren't named, such as most elements' outer s, or in no orbital, as between the atoms. Most metals' empty p shells aren't projected on, so their neighbours' counts and shares take in part of that weight."], "caution": "The crystal's structure or ground state is in some doubt; see the notes after the results.", "structure": {"cell": {"a": 3.139, "b": 13.386, "c": 4.354}, "sites": [["Ti", "4c", 0, 0.0823, 0.25], ["Ti", "4c", 0, 0.7572, 0.25], ["Rh", "4c", 0, 0.4199, 0.25]], "relaxed_in": "r²SCAN", "starting_structure": "a calculated one from the Open Quantum Materials Database"}, "values": {"filled_shells": {"Ti 3d": {"electrons_per_atom": 2.9, "centre_eV": -1.86, "lower_mark_eV": -4.3, "upper_mark_eV": -0.4}, "Rh 4d": {"electrons_per_atom": 8.3, "centre_eV": -3.54, "lower_mark_eV": -4.7, "upper_mark_eV": -2.1}}, "states_at_the_fermi_level_per_eV_per_atom": 0.77, "mean_states_per_eV_per_atom_in_ranges_from_the_fermi_level": {"−1.5 to 0 eV": 0.87, "−0.3 to 0 eV": 0.72, "0 to 0.3 eV": 0.78, "0 to 1.5 eV": 1.46}, "shares_at_the_fermi_level_percent": {"Ti 3d": 70, "Rh 4d": 15, "the rest": 15}, "states_at_the_fermi_level_per_eV_per_atom_of_its_element": {"Ti 3d": 0.81, "Rh 4d": 0.35}}, "ground_state": {"method": "r²SCAN", "program": "our DFT code", "energy_above_hull_meV_per_atom": 46, "magnetic_order": "ferromagnetic", "kind_of_order_is_decided_in_this_method": false}, "notes_on_the_results": {"notes": ["Within 1.5 eV of the Fermi level the density of states, per eV and atom and averaged over about 0.1 eV, is highest (1.94) at +1.00 eV. Within 1.5 eV of the Fermi level it is lowest (0.66) at −0.30 eV.", "The remaining notes are on the crystal's structure and ground state.", "The crystal lies 46 meV per atom above another structure of this formula, one from the Materials Project in space group I4/mmm.", "The magnetic order is undecided, since the lowest states are too close to rank with confidence. DFT often gives a metal weak moments that the real one lacks, so this one's may not be real."]}, "run_times": {"this_property": ["Our DFT code, r²SCAN single point with density of states (6 atoms, 1,152 k-points, 6,615-point k-mesh for the density of states, spin-polarised): 60 s on 16 vCPUs (Intel Xeon)."]}}